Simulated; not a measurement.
{"formula": "Zr6NbIn5", "space_group": "Cmmm", "property": "Bader charges", "method": {"name": "r²SCAN, with Bader's analysis of the density", "program": "our DFT code", "known_error": "In our tests on over 100 crystals, our DFT code's and VASP's mean charges of an element differed by 0.01 e in the median, and by about 0.3 e at most, in perchlorates, where our DFT code's match a calculation with all the electrons."}, "notes": ["Sites are numbered by element in the order of the structure's list, and are given only where an element's atoms differ by 0.05 e or more.", "A Bader charge is not an oxidation state: in a salt it's usually smaller, and in an alloy it also counts how the atoms share the space.", "Our own script averages the atoms' charges, and gives any maximum of the density on a bond between two like atoms of a non-metal or metalloid to those atoms.", "Electrons between the atoms, as in an electride, count as an atom's unless the density has a maximum there."], "structure": {"cell": {"a": 4.506, "b": 13.87, "c": 8.351}, "sites": [["Zr", "4k", 0, 0, 0.2416], ["Zr", "8n", 0, 0.3343, 0.2417], ["Nb", "2b", 0.5, 0, 0], ["In", "2c", 0.5, 0, 0.5], ["In", "4i", 0, 0.1603, 0], ["In", "4j", 0, 0.1686, 0.5]], "relaxed_in": "r²SCAN", "starting_structure": "a calculated one from the Alexandria database"}, "values": {"mean_charges_e": {"Zr": 0.89, "Nb": -0.47, "In": -0.97}, "charges_of_unlike_sites_e": {"In1": -0.85, "In2": -1.06, "In3": -0.95}, "mean_basin_volumes_Å3": {"Zr": 18.2, "Nb": 22.8, "In": 25.8}}, "ground_state": {"method": "r²SCAN", "program": "our DFT code", "energy_above_hull_meV_per_atom": 32, "magnetic_order": "none"}, "run_times": {"this_property": ["Our DFT code, r²SCAN single point with Bader charges (12 atoms, 400 k-points): 22 s on 16 vCPUs (AMD EPYC)."]}}